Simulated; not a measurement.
{"step": "Ir(acac)(CO)* → Ir(acac)* + CO*", "abbreviations": {"acac": "acetylacetonate, C5H7O2"}, "face": "IrSi(011)", "about": "Part of a network of reactions for the thermal atomic layer deposition of IrSi on itself. The slab was cut from the crystal at rev-vdW-DF2's lattice (a = 5.556, b = 3.295, c = 6.265 Å), and is 7.4 Å thick, with its lowest 50% of atoms held and Si outermost. In rev-vdW-DF2 it had the lowest surface energy, by only 1 to 3%, of 38 endings of 9 low-index faces that aren't polar, each in its smallest cell, at chemical potentials midway between those of the film's equilibria with its two neighbouring solids. In rev-vdW-DF2's tests of this slab with Cl, CO and an adatom, a finer k-mesh than the energies' moved an energy of adsorption by up to 0.03 eV (1.6%), and more held layers by 0.07 eV (4.1%), where the percentages are of those energies' mean size.", "method": "Plane-wave PAW DFT in our DFT code. rev-vdW-DF2 made the structures and vibrations, from starts that learned potentials proposed, and r²SCAN+rVV10, optB88-vdW and RPBE are single points on those structures. optB88-vdW is close kin to rev-vdW-DF2, so their agreement shows little, and RPBE has no dispersion, so it binds large fragments too weakly. A star marks what is adsorbed. Each fragment is alone in its cell on a clean face, where a film that grows is crowded and rough. Energies are electronic, with no zero-point energy unless they say so. The slab is Ir48Si48, with its lowest 48 atoms held, in a cell of 1.57 nm² by 25 Å, with a dipole correction. Its k-mesh is 2×2 shifted for structures and 2×2 shifted for energies, which are extrapolated from a Gaussian smearing of 0.2 eV. Each energy had a search for lower electronic states. rev-vdW-DF2's also tested for a magnet, and the other methods have spin only where it found one. Wavenumbers are with the slab held still, so by the reduced mass the stretch of a bond to one of its atoms is too low, by up to about half where that atom is much the lighter. Reactants and products are each at their lowest found, and apart, from runs that aren't among those timed here. Atoms count as bonded within 1.22 times the sum of their covalent radii plus 0.1 Å, and hollows of different stacking aren't told apart.", "search": "The learned potential PET-MAD began 18 scans and 40 guesses with the bonds half made, and refined the lowest, which it also tried at 24 other places. Another learned potential climbed from 32 copies of the lowest tops. A second search began from a low pose of Ir(acac)(CO)* that DFT had relaxed. DFT tried 6 of the lowest paths, and a lower one may exist. Moves between sites and conformers are taken to be faster than the step. One calculator jumped between all these structures, which is the likely cause of any warning on its trajectory's energy.", "known_errors": ["Against 15 barriers of small molecules on Ru, Rh, Ir and NiAl, derived from measurements (three are those of functionals that match molecular beams, one of them RPBE), the mean absolute error was 0.41 eV (46% of the mean size) in rev-vdW-DF2, 0.50 (55%) in r²SCAN+rVV10, 0.35 (39%) in optB88-vdW and 0.16 (18%) in RPBE. On average rev-vdW-DF2 put the 7 from the gas 0.56 eV (77%) too low, the 5 splittings on the surface 0.29 eV (31%) too low and the 3 recombinations 0.28 eV (22%) too high. In rev-vdW-DF2, 29 differences between them of over 0.2 eV (0.87 on average) were 58% off, and 86% had the right sign. So rev-vdW-DF2 missed our pass mark (0.2 eV and 25%, with differences under 50% off and 85% right in sign). RPBE met it. Trends between faces are barely tested. No measured case had a halogen, a precursor or a large ligand, or was on Mo or a silicide.", "In all 26 whole reactions that were checked against tabulated enthalpies (of metal halides, carbonyls and RuO₄), all four methods put the way from the gaseous precursor to the film too far uphill, by a mean 1.6 to 1.9 eV a molecule (47% to 57% of the mean size). Their spread doesn't show this error, and how it's shared among the steps is unknown.", "A random 162 steps were searched again on PET-MAD alone, about three times as hard and from another seed. In rev-vdW-DF2 its top was over 0.1 eV lower (about 14% of a typical barrier) in 24, and that much higher in 11. Only 10 of the lower ones were converged saddles that lead to the products, and those were at most 0.5 eV lower.", "As a test of the program alone, VASP made r²SCAN+rVV10 single points on the same structures for 1099 steps of smaller fragments without spin. Its barriers differed from our DFT code's by a mean 0.004 eV (0.6% of their mean size), and by at most 0.03."], "outcome": "The top is a saddle that was converged on DFT's forces, with a negative curvature along its mode. DFT relaxations from its two sides gave the structures before and after it. Those could stop at 0.05 eV/Å, so either may be a shelf and no true minimum.", "top_above_the_reactants_eV": {"rev-vdW-DF2": 1.48, "r²SCAN+rVV10": 1.67, "optB88-vdW": 1.49, "RPBE": 1.67, "range": "0.19 eV, 12% of their mean size (0.19 eV without RPBE)"}, "reaction_energy_eV": {"rev-vdW-DF2": 1.07, "r²SCAN+rVV10": 1.34, "optB88-vdW": 0.87, "RPBE": 0.81, "range": "0.53 eV, 52% of their mean size (0.47 eV without RPBE)", "signs": "agree"}, "rates": {"about": "By transition-state theory, at kT/h over the highest in free energy of the top and the two sides, with no tunnelling, diffusion or count of equivalent paths. Where two fragments meet, a constant is per site, and is to be multiplied by both coverages. The adsorbate's atoms vibrate harmonically on a rigid slab, with imaginary modes and those under 50 cm⁻¹ raised to that, which understates the entropy of what is loosely bound.", "°C": [200, 300, 400], "forward": {"rev-vdW-DF2_zero_point_change_to_the_top_eV": -0.06, "rev-vdW-DF2_prefactor_over_the_top_at_300_°C_per_s": "2.0e+12", "log10_rate_constant_per_s": {"rev-vdW-DF2": [-2.9, -0.2, 1.7], "r²SCAN+rVV10": [-4.9, -1.8, 0.3], "optB88-vdW": [-3.0, -0.3, 1.6], "RPBE": [-4.9, -1.9, 0.3], "range": [2.0, 1.7, 1.4], "range_without_RPBE": [2.0, 1.6, 1.4]}}, "backward": {"rev-vdW-DF2_zero_point_change_to_the_top_eV": -0.03, "rev-vdW-DF2_prefactor_over_the_top_at_300_°C_per_s": "1.5e+11", "log10_rate_constant_per_s": {"rev-vdW-DF2": [7.1, 7.8, 8.3], "r²SCAN+rVV10": [8.0, 8.6, 8.9], "optB88-vdW": [4.8, 5.9, 6.7], "RPBE": [2.3, 3.9, 4.9], "range": [5.7, 4.7, 4.0], "range_without_RPBE": [3.2, 2.7, 2.2]}}}, "in_rev-vdW-DF2": {"apart": {"Ir(acac)(CO)*": "Ir to 3 Ir and 2 Si; C to 1 Ir and 1 Si; O to 1 Si (×2)", "Ir(acac)*": "Ir to 4 Ir and 2 Si; O to 1 Si", "CO*": "C to 2 Ir"}, "along_the_path": {"before": {"eV_against_the_top_on_the_structures_mesh": -1.49, "parting_Ir1–C16_Å": 1.84, "bonded": "Ir to 3 Ir and 2 Si; C to 1 Ir and 1 Si; O to 1 Si (×2)"}, "top": {"eV_against_the_top_on_the_structures_mesh": 0.0, "parting_Ir1–C16_Å": 3.33, "bonded": "Ir to 4 Ir and 2 Si; C to 1 Ir and 1 Si; O to 1 Si (×2); C to 2 Ir"}, "after": {"eV_against_the_top_on_the_structures_mesh": -0.59, "parting_Ir1–C16_Å": 4.79, "bonded": "Ir to 3 Ir and 2 Si; C to 1 Ir and 1 Si; O to 1 Si (×2); C to 1 Ir"}}, "at_the_top": {"bonds_to_the_slab_Å": {"Ir1–Si(s)": [2.37, 2.46], "Ir1–Ir(s)": [2.63, 2.69, 2.76, 3.07], "C6–Ir(s)": [2.31], "C6–Si(s)": [2.39], "O7–Si(s)": [1.69], "O15–Si(s)": [1.71], "C16–Ir(s)": [1.99, 2.4]}, "own_bonds_Å": {"C2–C6": 1.52, "C6–O7": 1.43, "Ir1–C8": 2.18, "C6–C8": 1.49, "Ir1–C10": 2.43, "C8–C10": 1.42, "C10–C11": 1.5, "C10–O15": 1.36, "C16–O17": 1.17}, "bader_charge_e": -2.21, "bader_charges_e": {"Ir1": -0.41, "C2": 0.01, "C6": 0.39, "O7": -1.27, "C8": -0.09, "C10": 0.54, "C11": 0.04, "O15": -1.33, "C16": 0.84, "O17": -1.1}, "work_function_eV": {"clean": 4.95, "with_it": 4.71}, "d_band_centre_of_the_bonded_atoms_when_clean_eV": -2.1, "largest_move_of_a_slab_atom_Å": 0.32, "wavenumbers_cm-1": "108i 70 95 102 112 130 140 153 172 200 228 240 246 296 312 331 372 378 404 409 449 495 585 621 683 740 819 861 944 990 995 1012 1038 1165 1177 1284 1329 1352 1397 1403 1410 1413 1449 1856 2879 2925 2945 2991 2996 3035 3043", "structure_Å": "Ir1 0.00 0.00 0.83; C2 1.95 2.92 1.96; H3 2.32 3.09 2.98; H4 0.86 3.03 1.93; H5 2.42 3.68 1.32; C6 2.39 1.51 1.59; O7 3.81 1.46 1.77; C8 1.50 0.55 2.31; H9 0.92 1.00 3.12; C10 1.64 -0.86 2.41; C11 0.92 -1.63 3.48; H12 0.59 -2.60 3.09; H13 1.63 -1.83 4.30; H14 0.06 -1.08 3.87; O15 2.67 -1.56 1.87; C16 -2.32 -2.37 1.05; O17 -2.19 -2.74 2.15; Si(s) -0.15 0.13 -1.61; Ir(s) 0.61 -2.09 -0.87; Ir(s) 0.10 2.51 -0.94; Ir(s) 2.15 0.64 -0.54; Ir(s) -2.03 -1.16 -0.50; Si(s) -1.82 1.41 0.26; Si(s) 4.31 1.66 0.17; Si(s) 2.91 -1.60 0.18; Ir(s) -3.67 -3.45 -0.61"}}, "run_times": ["a search for a fragment's poses with the learned potential PET-MAD (113 atoms): 1,026 s on 16 vCPUs (AMD EPYC).", "a search for a step's saddles with the learned potential PET-MAD, 2 runs (113 atoms): 1,723 to 1,980 s each on 16 vCPUs (AMD EPYC, Intel Xeon).", "rev-vdW-DF2 search for a saddle and its ends in our DFT code, with the learned potential PET-MAD choosing the steps, 3 runs (113 atoms): 1,782 to 4,147 s each on 16 vCPUs (AMD EPYC, Intel Xeon).", "rev-vdW-DF2 relaxation of a slab in our DFT code (96 atoms): 55 s on 16 vCPUs (AMD EPYC).", "rev-vdW-DF2 single point on a slab in our DFT code, with a search for lower electronic states, 3 runs (96 to 113 atoms): 29 to 668 s each on 16 vCPUs (AMD EPYC, Intel Xeon).", "r²SCAN+rVV10 single point on a slab in our DFT code, with a search for lower electronic states, 2 runs (96 to 113 atoms): 116 to 270 s each on 16 vCPUs (AMD EPYC).", "optB88-vdW single point on a slab in our DFT code, with a search for lower electronic states, 2 runs (96 to 113 atoms): 31 to 77 s each on 16 vCPUs (AMD EPYC).", "RPBE single point on a slab in our DFT code, with a search for lower electronic states, 2 runs (96 to 113 atoms): 21 to 38 s each on 16 vCPUs (AMD EPYC, Intel Xeon).", "searches for saddles and their ends with a learned potential, and not DFT (113 atoms): 41 s on one shared H100.", "rev-vdW-DF2 force constants of an adsorbate by finite differences in our DFT code, 3 runs (113 atoms): 1,056 to 2,945 s each on 16 vCPUs (AMD EPYC, Intel Xeon)."]}